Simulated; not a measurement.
{"formula": "TiCuIn", "space_group": "P6_3/mmc", "property": "magnetic ground state among collinear orders", "method": {"name": "r²SCAN", "program": "dft", "known_error": "On metals with no moment on V to Ni or in an f shell in our tests, it told rightly whether a magnet has a net moment or is an antiferromagnet in 4 of 7, gave moments to 7 of 18 that have no magnetic order, and made weak magnets' moments several times too large. Its competing phases and elements may have used any of our builds. Put on one zero, their energies agreed within 0.13 meV per atom in nine of ten, but about one magnetic run in fifty ended in another state."}, "notes": ["The moments are spins alone, and a site's is that within a sphere whose radius is about 0.4 of its atom's shortest bond.", "r²SCAN can give a metal moments that are too large, or that the real one lacks, and can choose the wrong order."], "caution": "Some of these results are doubtful; see the notes after them.", "values": {"magnetic_order": "antiferromagnetic", "kind_of_order_is_decided_in_this_method": true, "net_moment_μB_per_formula_unit": 0.0, "site_moments_μB": {"Ti": [0.73, -0.73]}, "list_of_orders": [{"order": "the ground state's order (spins opposed in none of the Ti–Ti pairs at 2.91 Å and 2/3 at 4.44 Å)", "energy_meV_per_magnetic_atom": -12.0}, {"order": "parallel spins (0.5 μB on Ti)", "energy_meV_per_magnetic_atom": 0}, {"order": "spins opposed in half of the Ti–Ti pairs at 2.91 Å and 2/3 at 4.44 Å", "energy_meV_per_magnetic_atom": 13.6}, {"order": "spins opposed in all of the Ti–Ti pairs at 2.91 Å and 2/3 at 4.44 Å (0.5 μB on Ti)", "energy_meV_per_magnetic_atom": 16.8}]}, "structure": {"cell": {"a": 4.439, "c": 5.863}, "sites": [["Ti", "2a", 0, 0, 0], ["Cu", "2c", "1/3", "2/3", 0.25], ["In", "2d", "1/3", "2/3", 0.75]], "relaxed_in": "r²SCAN", "starting_structure": "a calculated one from the Alexandria database"}, "ground_state": {"method": "r²SCAN", "program": "dft", "energy_above_hull_meV_per_atom": 58}, "notes_on_the_results": {"notes": ["By their coarse meshes of k-points, the list's energies can be several meV off.", "Another structure of this formula, one from OQMD in space group Cmcm, lies 15 meV per atom below the crystal.", "Spins are parallel out to 2.93 Å, and opposed in 2/3 of the Ti–Ti pairs at 4.44 Å and in 2/3 at 5.32 Å. The spins form alternating (100) layers, 3.8 Å apart.", "This is the lowest state found from seven collinear starts. The list's distances and energies, per Ti, are from rougher runs with fewer k-points, on the structure relaxed from parallel spins. With the two compared states relaxed and with the full k-points, this state lies 14.4 meV per Ti below parallel spins. The list leaves out further states, from +17.2 up."]}}